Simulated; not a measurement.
{"formula": "CaCO3", "space_group": "Pnma", "property": "the electronic and static permittivities, Born charges and optical vibrations at Γ", "method": {"name": "the dielectric response, starting from the crystal as relaxed in PBE", "program": "our DFT code", "run_in": "PBE", "as_run": ["Our DFT code calculated the response to a field and the vibrations at Γ by perturbation theory in PBE, for the relaxed crystal."], "by_quantity": ["birefringence: PBE, of the electrons alone, at long wavelengths; in size", "refractive index: PBE, of the electrons alone, at long wavelengths"], "in_general": "Perturbation theory gives the electronic permittivity and, except in most magnets, the Born charges. Where it can't take the ground state's functional, another stands in. Harmonic vibrations give the ions' part. Against measurements, r²SCAN's electronic permittivity was typically 5% off (HSE06's 2%), at worst 31% high or 66% low, and the top frequency 3%. Across 120 crystals, r²SCAN's static permittivity was typically 4% off below 20, and 21% above. Our DFT code gives the electrons' response and force constants. A repeat uses VASP. Our own scripts take slopes where runs give only forces or Berry phases, impose symmetry and sum rules, find the modes, and apply Gonze and Lee's formulas."}, "notes": ["Our DFT code calculated the response to a field and the vibrations at Γ by perturbation theory in PBE, for the relaxed crystal."], "values": {"electronic_permittivity": 2.86, "static_permittivity": 12.8, "refractive_index": 1.691, "birefringence": 0.174, "lowest_optical_vibration_at_Γ_in_cm⁻¹": 52, "highest_vibration_at_Γ_without_the_longitudinal_shift_in_cm⁻¹": 1537, "highest_vibration_at_Γ_with_the_longitudinal_shift_in_cm⁻¹": 1547}, "structure": {"cell": {"a": 5.817, "b": 5.006, "c": 8.023}, "sites": [["Ca", "4c", 0.2411, 0.25, 0.085], ["C", "4c", 0.0832, 0.25, 0.738], ["O", "4c", 0.0923, 0.25, 0.5777], ["O", "8d", 0.0859, 0.0263, 0.8196]], "relaxed_in": "PBE", "starting_structure": "a measured one from the Crystallography Open Database"}, "notes_on_the_results": {"notes": ["Electronic permittivity ε∞, with the ions held: 2.47 along a, 3.05 along b and 3.05 along c, with a mean of 2.86. Well below the gap and above the vibrations, the mean gives a refractive index of 1.691, and the birefringence is 0.174.", "Born charges in e, as means over directions: Ca +2.51, C +1.99 (principal values +0.36, +2.77 and +2.84), O1 −1.48 (principal values −2.32, −1.22 and −0.90), O2 −1.51 (principal values −2.35, −1.29 and −0.90).", "Static permittivity, with the ions free and the cell held: 8.29 along a, 20.4 along b and 9.88 along c, with a mean of 12.8. Of the 9.99 that the ions add to the mean, 3.02 comes from the vibration at 52 cm⁻¹ (kinetic energy 92% O), 2.58 from that at 181 cm⁻¹ (53% Ca and 42% O) and 1.67 from that at 184 cm⁻¹ (56% Ca and 35% O). The polar vibrations' mean frequency, weighted by what each adds and taken over inverse squares, is 88 cm⁻¹.", "Optical vibrations at Γ, without the longitudinal shift, run from 52 to 1537 cm⁻¹, and number 57. The lowest one's kinetic energy is 92% O, and the highest one's 71% C and 29% O. With the field that a long polar wave brings, the highest frequency in any direction is 1547 cm⁻¹."]}, "run_times": {"this_calculation": ["Our DFT code, PBE DFPT Γ-point phonons, permittivity and Born charges with their ground state (20 atoms, 54 k-points): 85 s on 16 vCPUs (AMD EPYC)."]}}